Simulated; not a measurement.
{"formula": "Mg2Cu", "space_group": "Fddd", "property": "surface energy and work function", "of": {"face": "(0 0 1)", "terminations": ["Mg, with 2 Cu at 0.75 Å beneath it as cut", "2 Mg, with Mg at 1.52 Å beneath it as cut"]}, "method": {"name": "r²SCAN on a slab", "program": "dft", "known_error": "In our r²SCAN tests, work functions were 0.2 eV too low on average and up to 0.7 (37 faces of 16 crystals), and five elements' mean surface energies within 21% of measurement; compounds' are untested."}, "notes": ["The surface stress is rough: in our test on one face of a metal, it went from 0.8 to 1.9 N/m with the mesh and the thickness.", "The cut breaks 38.5 Mg–Mg (3.05 to 3.38 Å) and 17.1 Mg–Cu (2.71 to 2.74 Å) bonds per nm², for the two new faces together.", "The slab's two sides differ, so its energy and stress are their means, and any pair of numbers is in the order of the terminations.", "The slab is bare and stoichiometric. A learned potential (PET-OMat) chose its cut and starting positions, from which r²SCAN relaxed it, with its middle held. A reconstruction may have been missed, and no other thickness was tried."], "structure": {"origin_choice": 2, "cell": {"a": 5.221, "b": 8.96, "c": 18.2}, "sites": [["Mg", "16f", 0.125, 0.2909, 0.125], ["Mg", "16g", 0.125, 0.125, 0.5413], ["Cu", "16g", 0.125, 0.125, 0.2515]], "relaxed_in": "r²SCAN", "starting_structure": "a measured one from the Crystallography Open Database", "slab": {"atoms": 24, "thickness_A": 18.2, "surface_cell": {"a": 5.18, "b": 5.18, "gamma": 119.5}}}, "values": {"mean_surface_energy_J_per_m2": 1.08, "work_function_eV": [3.78, 3.93], "mean_tensile_surface_stress_averaged_over_directions_N_per_m": 0.5, "outer_atoms_move_out_from_slab_middle_A": [{"Mg": -0.03}, {"Mg": -0.1}]}, "ground_state": {"method": "r²SCAN", "program": "dft", "energy_above_hull_meV_per_atom": 0, "magnetic_order": "none"}, "notes_on_the_results": {"notes": ["Another cut of this face gives 1.09 J/m²."]}, "run_times": {"this_property": ["The learned potential PET-OMat, first guess at the structure, which DFT may not use (12 atoms): 11 s on 4 vCPUs (AMD EPYC).", "The learned potential PET-OMat, screening and relaxations of candidate slabs, 4 runs (at most 112 atoms): from 44 s (1 face) to 4.5 min (14 faces) on 16 vCPUs (AMD EPYC), summing to 7.1 min.", "r²SCAN relaxation in a fixed cell, 5 runs (cell with vacuum): from 28 s (24 atoms, 49 k-points, 4 steps) to 77 s (36 atoms, 28 k-points, 4 steps) on 16 vCPUs (AMD EPYC), summing to 3.8 min.", "r²SCAN single point, 9 runs: from 20 s (12 atoms, 968 k-points) to 75 s (48 atoms, 77 k-points, cell with vacuum) on 16 vCPUs (AMD EPYC), summing to 7.2 min.", "Together these used 4.8 vCPU-hours.", "These runs were for 5 cuts of its faces together."]}}